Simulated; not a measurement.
{"formula": "Ca2AlWO6", "space_group": "P2_1/c", "property": "band gap and magnetic moments under pressure", "method": {"name": "r²SCAN+U (U = 3 eV on W), from cells of slightly less and more volume with the shape and atoms relaxed, at 0 K", "program": "dft", "known_error": "In our tests of r²SCAN on nine mostly stiff crystals without moments, the gap's dE/d ln V was on average 1.0 eV from the measured one and its dE/dP 7 meV per GPa, though a soft crystal's error per GPa can be many times that, and those tests say nothing of a magnet's slopes."}, "notes": ["The slopes leave out spin–orbit coupling, which can change them.", "The remaining notes are on the crystal's structure and ground state.", "The gap in r²SCAN+U may be too narrow, but a U on Mo or W can also open a gap in a crystal that is really a metal.", "The magnetic orders were compared without spin–orbit coupling, which is strong on W, and can change which is lowest.", "r²SCAN+U can choose the wrong magnetic order, or give one to a crystal that really has none.", "A U can give moments to a compound with one d electron that really has none, as it does the metal SrVO₃, and VO₂, whose ions really pair."], "caution": "Some of these results are doubtful; see the notes after them.", "values": {"gap_slope_with_pressure_meV_per_GPa": -3.4, "gap_slope_with_log_volume_eV": 0.64, "least_direct_gap_slope_with_log_volume_eV": 1.33, "log_moment_slope_with_log_volume": 0.24, "hydrostatic_bulk_modulus_GPa": 189}, "structure": {"cell": {"a": 5.32, "b": 5.406, "c": 9.332, "beta": 125.11}, "sites": [["Ca", "4e", 0.2464, 0.0393, 0.7516], ["Al", "2a", 0, 0, 0], ["W", "2d", 0.5, 0, 0.5], ["O", "4e", 0.1784, 0.2089, 0.4655], ["O", "4e", 0.2433, 0.7024, 0.4607], ["O", "4e", 0.3151, 0.0175, 0.243]], "relaxed_in": "r²SCAN+U (U = 3 eV on W)", "starting_structure": "a calculated one from the Alexandria database"}, "ground_state": {"method": "r²SCAN+U", "program": "dft", "energy_above_hull_meV_per_atom": 26, "band_gap_eV": 1.4, "band_gap_with_spin_orbit_eV": 1.39, "magnetic_order": "ferromagnetic"}, "notes_on_the_results": {"notes": ["With 2% less and more volume (steps of 0.02 in ln V), and the shape and atoms relaxed, in the same magnetic order, the pressure changes by +3.94 and −3.62 GPa, which is a bulk modulus of 189 GPa. Each 1% of volume changes a by 0.31%, b by 0.37% and c by 0.31%, and the angles too.", "The r²SCAN+U gap changes by −11 meV when squeezed and by +15 meV when stretched, so dE/d ln V is 0.64 eV and dE/dP is −3.4 meV per GPa.", "The least direct gap changes by −24 meV when squeezed and by +29 meV when stretched, so its dE/d ln V is 1.33 eV and its dE/dP is −7.0 meV per GPa.", "The integral of the spin density's size, which is 0.11 μB per atom, changes by −0.54% when squeezed and by +0.42% when stretched, so d ln m/d ln V is 0.24. The net moment doesn't change.", "A slope of under 1 eV in the volume is within the method's error, so even its sign is unsure.", "The remaining notes are on the crystal's structure and ground state.", "The lowest calculated mixture of competing phases rests on the fitted energy of W, with which that metal's compounds are usually off by 0.1 eV for each of its atoms, and seldom by over 0.3. Alloys and other metal-rich compounds of W are left out in r²SCAN+U, and one of them might lower the mixture."]}, "run_times": {"this_property": ["r²SCAN+U relaxation in a fixed cell, 9 runs (20 atoms, 200 k-points, spin-polarised): from 16 s to 97 s (both of those: 2 steps) on 16 vCPUs, summing to 6.3 min.", "r²SCAN+U single point with band energies, 3 runs (20 atoms, 200 k-points, spin-polarised): from 15 s (bands at 57 k-points) to 33 s (bands at 70 k-points) on 16 vCPUs, summing to 71 s.", "Together these used 2.0 vCPU-hours."]}}